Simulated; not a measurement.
{"formula": "HoCo5P3", "space_group": "Pnma", "property": "relaxed structure and formation energy", "method": {"name": "r²SCAN", "program": "our DFT code", "known_error": "On magnetic metals in our tests, it missed measured formation enthalpies by 0.08 eV per atom and volumes by 2% on average. Its competing phases and elements may have used any of our builds. Put on one zero, their energies agreed within 0.13 meV per atom in nine of ten, but about one magnetic run in fifty ended in another state."}, "notes": ["A learned potential took the relaxation's first steps, and DFT finished it. No distortion of lower symmetry was looked for, except any that an order of spins or orbitals brings, so the crystal may be unstable against one.", "The hull is built from a list of measured and predicted phases of these elements, in the same method. Most of those were relaxed by a learned potential and then loosely by DFT, which in a few left the potential's cell as it was.", "The states at the Fermi level are averaged over about 0.1 eV.", "A label such as Co1 counts that element's sites, in the structure's order.", "Ho is calculated as trivalent, with its 4f electrons held in the core, so their moment and levels are left out. Its PAW file is pslibrary's, regenerated with an added f projector that was set by agreement with VASP.", "Holding 4f in the core leaves false steps in formation energy from one lanthanide to the next. The energy above the hull mostly cancels these steps. r²SCAN puts the magnetic metals Cr, Fe and Co too low in energy beside many of their compounds, so one that has been made can seem unstable, most of all where that element is among its competing phases. In our tests, the formation energies of CoSb, Co₂P, Zr₂Co, HfCo₂, FeGe, FeSi and Cr₃Si lay about 0.1 to 0.2 eV per atom above measured ones, but those of Pt's alloys with Cr or Fe (CrPt₃, FePt, FePt₃ and Fe₃Pt) lay about as far below. A frozen 4f shell overstates the lanthanides' contraction.", "r²SCAN can give a metal moments that are too large, or that the real one lacks, and can choose the wrong order."], "structure": {"cell": {"a": 11.611, "b": 3.637, "c": 10.178}, "sites": [["Ho", "4c", 0.2018, 0.25, 0.0818], ["Co", "4c", 0.1761, 0.25, 0.7798], ["Co", "4c", 0.1981, 0.25, 0.383], ["Co", "4c", 0.4323, 0.25, 0.967], ["Co", "4c", 0.4874, 0.25, 0.5942], ["Co", "4c", 0.4909, 0.25, 0.2121], ["P", "4c", 0.1132, 0.25, 0.5814], ["P", "4c", 0.3679, 0.25, 0.7706], ["P", "4c", 0.3923, 0.25, 0.3982]], "relaxed_in": "r²SCAN", "before_relaxation": {"source": "a calculated one from the Materials Project", "space_group": "Pnma", "cell": {"a": 11.703, "b": 3.639, "c": 10.263}, "sites": [["Ho", "4c", 0.203, 0.25, 0.083], ["Co", "4c", 0.1763, 0.25, 0.7791], ["Co", "4c", 0.1981, 0.25, 0.3826], ["Co", "4c", 0.4317, 0.25, 0.9674], ["Co", "4c", 0.4876, 0.25, 0.5933], ["Co", "4c", 0.4902, 0.25, 0.2162], ["P", "4c", 0.1122, 0.25, 0.5816], ["P", "4c", 0.3699, 0.25, 0.7704], ["P", "4c", 0.391, 0.25, 0.3985]]}}, "values": {"formation_energy_eV_per_atom": -0.794, "energy_above_hull_meV_per_atom": 0, "band_gap_eV": 0.0, "states_at_fermi_level_per_eV_per_atom": 0.22, "unenhanced_sommerfeld_coefficient_mJ_per_K2_per_mol_of_atoms": 0.52, "density_g_per_cm3": 8.54, "volume_Å3_per_atom": 11.94, "magnetic_order_without_4f_moments": "antiferromagnetic", "kind_of_order_is_decided_in_this_method": true, "net_moment_without_4f_moments_μB_per_formula_unit": 0.0, "dimensions_of_bonding": 3, "is_polar": false, "nearest_neighbours_Å": {"Co–P": 2.13, "Ho–P": 2.77}, "neighbours": {"Ho": "6 P (2 at 2.77, 2 at 2.81 and 2 at 2.83 Å), 12 Co at 2.85 to 3.61 Å and 2 Ho at 3.64 Å [HoP₆ trigonal prism; 1 more P at 3.60 Å]", "Co1 and Co2": "4 P at 2.15 to 2.32 Å, 5 Co at 2.52 to 2.75 Å and 3 Ho at 2.96 to 3.09 Å [CoP₄ tetrahedron, angles 103 to 112°]", "Co3": "4 P (1 at 2.13, 1 at 2.16 and 2 at 2.22 Å), 7 Co at 2.50 to 2.72 Å and 1 Ho at 2.92 Å [CoP₄ tetrahedron, angles 97 to 114°]", "Co4": "4 P (1 at 2.27, 1 at 2.28 and 2 at 2.29 Å), 5 Co (1 at 2.54, 2 at 2.66 and 2 at 2.69 Å) and 3 Ho (2 at 2.85 and 1 at 3.07 Å) [CoP₄ tetrahedron, angles 105 to 113°]", "Co5": "5 P (1 at 2.21, 2 at 2.45 and 2 at 2.56 Å), 8 Co at 2.59 to 2.75 Å and 1 Ho at 3.22 Å", "P1": "7 Co (5 at 2.15 to 2.25 and 2 at 2.56 Å) and 2 Ho at 2.81 Å", "P2 and P3": "7 Co at 2.13 to 2.45 Å and 2 Ho at 2.77 to 2.83 Å"}, "lowest_mixture_of_other_formulas": [{"formula": "Ho2Co12P7", "space_group": "P-6", "share_of_atoms": 0.636, "formation_energy_eV_per_atom": -0.741, "structure_is_from": "the Materials Project"}, {"formula": "Ho5Co19P12", "space_group": "P-62m", "share_of_atoms": 0.364, "formation_energy_eV_per_atom": -0.852, "structure_is_from": "the Materials Project"}], "energy_above_that_mixture_meV_per_atom": -13}, "notes_on_the_results": {"notes": ["Through its 6 P, Ho shares faces with 2 Ho, edges with 12 Co, and corners with 18 Co. Through their 4 P, Co1, Co2 and Co4 each share edges with 3 Ho and 5 Co, and corners with 2 Ho and 14 Co (Co–P–Co 103 to 148°). Through its 4 P, Co3 shares edges with 1 Ho and 7 Co, and corners with 6 Ho and 10 Co (Co–P–Co 103 to 138°). Through its 5 P, Co5 shares edges with 2 Ho and 10 Co, and corners with 6 Ho and 10 Co (Co–P–Co 117 to 141°).", "The formation energy is relative to hcp Ho (taken without spin, though weak 5d moments would lower that metal by about 20 meV per atom in r²SCAN with 4f frozen), ferromagnetic fcc Co (lower in r²SCAN than its usual form) and black P (measured enthalpies usually start from red P or else from white P, which lies higher).", "Learned potentials relaxed some other structures of this formula and put them higher, and DFT didn't calculate them. The nearest is in space group Cmcm, and is estimated to lie about 80 meV per atom higher.", "The relaxed crystal is itself among the listed phases, one from the Materials Project, and the Materials Project or the COD lists a sample in its space group."]}, "run_times": {"relaxation_and_ground_state": ["The learned potential PET-OMat, first guess at the structure, which DFT may not use (36 atoms): 11 s on 4 vCPUs (AMD EPYC).", "Our DFT code, r²SCAN single point (36 atoms, 24 k-points, spin-polarised): 99 s on 4 vCPUs (Intel Xeon).", "Our DFT code, r²SCAN single point, 65 runs: from 18 s (36 atoms, 120 k-points, spin-polarised, light settings) to 11 min (72 atoms, 120 k-points, spin-polarised) on 16 vCPUs, summing to 2.1 h.", "Our DFT code, r²SCAN relaxation, 2 runs (spin-polarised): 43 s (36 atoms, 96 k-points, 6 steps) and 4.1 min (72 atoms, 60 k-points, 5 steps) on 16 vCPUs.", "Our DFT code, r²SCAN single point (36 atoms, 108 k-points, spin-polarised, light settings): 9.8 min on 16 vCPUs (Intel Xeon).", "Our DFT code, r²SCAN single point with band energies (72 atoms, 120 k-points, bands at 90 k-points, spin-polarised): 6.3 min on 16 vCPUs (AMD EPYC).", "Together these used 40 vCPU-hours."]}}